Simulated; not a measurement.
{"formula": "Y2O3", "space_group": "Ia-3", "property": "the elastic constants, and the bulk, shear and Young's moduli", "method": {"name": "small strains, starting from the crystal as relaxed in r²SCAN+D4", "program": "our DFT code", "run_in": "r²SCAN+D4", "as_run": ["Our DFT code strained the relaxed crystal, in r²SCAN+D4."], "in_general": "The cell is strained slightly along each independent direction, its atoms are relaxed, and the elastic constants are read from the stresses, in the ground state's own method and magnetic order. The moduli are Hill's means for a dense polycrystal at 0 K. They say how a perfect crystal gives at first, and nothing of when it yields or breaks. Our DFT code, VASP or ABINIT gives the forces and stresses, and our own scripts fit the constants to them. Outside our DFT code they also relax the atoms, and they correct VASP's stress for its cutoff."}, "notes": ["Our DFT code strained the relaxed crystal, in r²SCAN+D4."], "structure": {"cell": {"a": 10.589}, "sites": [["Y", "8a", 0, 0, 0], ["Y", "24d", 0.2825, 0, 0.25], ["O", "48e", 0.0983, 0.1409, 0.6298]], "relaxed_in": "r²SCAN+D4", "starting_structure": "a measured one from the Crystallography Open Database"}, "values": {"bulk_modulus_in_GPa": 151, "shear_modulus_in_GPa": 66, "Young's_modulus_in_GPa": 174}, "notes_on_the_results": {"notes": ["Elastic constants in GPa (atoms relaxed under strains of about 1%): C₁₁ = 224, C₁₂ = 114, C₄₄ = 75.2.", "A polycrystal, by Hill's mean: bulk modulus 151 GPa, shear modulus 66.4 GPa, Young's modulus 174 GPa, Poisson's ratio 0.31.", "A scan of these strained cells with the program dftd4 found no sharp step in D4."]}, "run_times": {"this_calculation": ["Our DFT code, r²SCAN+D4 relaxation in a fixed cell for the elastic constants, 3 runs (40 atoms, 32 k-points): from 17 s (3 steps) to 2.0 min (5 steps) on 16 vCPUs, summing to 3.1 min.", "dftd4, D4 dispersion coefficients under strain (40 atoms): 1 s on 4 vCPUs (AMD EPYC).", "Together these used 50 vCPU-minutes."]}}